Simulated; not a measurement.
{"formula": "Cr9CoB6", "space_group": "I4/m", "property": "magnetic ground state among collinear orders", "method": {"name": "r²SCAN", "program": "dft", "known_error": "On metals of V to Ni other than oxides and halides in our tests, it told rightly whether a magnet has a net moment or is an antiferromagnet in 82 of 96, made strong magnets' net moments 14% too large on average, and gave moments to 13 of 22 that have no magnetic order. Its competing phases and elements may have used any of our builds. Put on one zero, their energies agreed within 0.13 meV per atom in nine of ten, but about one magnetic run in fifty ended in another state."}, "notes": ["The moments are spins alone, and a site's is that within a sphere whose radius is about 0.4 of its atom's shortest bond.", "A label such as Cr1 counts that element's sites, in the structure's order.", "r²SCAN puts the magnetic metals Cr, Fe and Co too low in energy beside many of their compounds, so one that has been made can seem unstable, most of all where that element is among its competing phases.", "Plain r²SCAN's moments in the antiferromagnetic metals that we tested were about right where the measured ones are large, but 1 to 2 μB too high where those are about 2 μB or less. Plain r²SCAN also gives moments, small or large, to many metals that have no magnetic order."], "caution": "Some of these results are doubtful; see the notes after them.", "structure": {"cell": {"a": 5.395, "c": 10.052}, "sites": [["Cr", "2a", 0, 0, 0], ["Cr", "16i", 0.1708, 0.3254, 0.1469], ["Co", "2b", 0, 0, 0.5], ["B", "4e", 0, 0, 0.2471], ["B", "8h", 0.1205, 0.6151, 0]], "relaxed_in": "r²SCAN", "starting_structure": "a calculated one, made by putting other elements into a structure from the Materials Project or the Crystallography Open Database and relaxing it with the learned potential PET-OMat"}, "values": {"magnetic_order": "antiferromagnetic", "kind_of_order_is_decided_in_this_method": true, "net_moment_μB_per_formula_unit": 0.0, "site_moments_μB": {"Cr1": [0.7, -0.7], "Cr2": [1.06, -1.06], "Co": [1.56, -1.56], "B2": [0.07, -0.07]}, "list_of_orders": [{"order": "the ground state's order (spins opposed in all of the Cr2–Cr2 pairs at 2.36 Å and all of the Cr1–Cr2 pairs at 2.46 Å)", "energy_meV_per_magnetic_atom": -14.6}, {"order": "spins opposed in half of the Cr2–Cr2 pairs at 2.36 Å and all of the Cr1–Cr2 pairs at 2.46 Å (0.5 to 0.9 μB on Cr and 0.2 μB on Co)", "energy_meV_per_magnetic_atom": -10.1}, {"order": "parallel spins (0.2 μB on Cr and 0.7 μB on Co)", "energy_meV_per_magnetic_atom": 0}]}, "ground_state": {"method": "r²SCAN", "program": "dft", "energy_above_hull_meV_per_atom": 44}, "notes_on_the_results": {"notes": ["By their coarse meshes of k-points, the list's energies can be several meV off.", "Spins are opposed in all of the Cr2–Cr2 pairs at 2.39 Å and in all of the Cr1–Cr2 pairs at 2.47 Å.", "This is the lowest state found from 83 collinear starts. The list's distances and energies, per Cr or Co atom, are from rougher runs with fewer k-points, on the structure relaxed from parallel spins. With the two compared states relaxed and with the full k-points, this state lies 21 meV per Cr or Co atom below parallel spins. The list leaves out the state without moments, which lies at +1.1."]}}